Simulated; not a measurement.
{"material": "amorphous AlBO₃ on GaN", "family": "amorphous insulators on GaN and silicon carbide", "design": {"channel": "GaN", "host": "Al", "guest": "B", "share": 0.5, "nitrogen": 0}, "what": "one periodic stack of amorphous AlBO₃ and GaN(0001), with two interfaces", "formula": "Al27Ga120B27H18N120O90", "method": "Quenched from the melt with the learned potential PET-MAD, and partly relaxed in r²SCAN with the channel's inner planes held. The barriers use this stack's line-up, HSE06 edges for the channel, and dielectric-dependent PBE0 edges for the vibrating glass. The channel is two mirrored halves, whose backs are capped with hydrogen and face each other across a gap.", "check_against_measurements": {"summary": "Barriers for holes were compared with 18 photoemission values from three groups, mostly of simple oxides on GaN. A change of insulator within one group's values was 0.63 eV off, against 1.03 eV for predicting no change, but among the metal oxides alone it was hardly better than predicting no change. Barriers for electrons failed the same check (1.6 eV off, no better than no change), and oxynitrides, the interface's own dipole and the other properties are unchecked.", "properties": {"barrier for holes": {"bar": "missed, with an error in a change of 0.63 eV, where 0.5 was allowed and predicting no change gives 1.03", "least_change_taken_as_resolved": "0.65 eV"}}, "failed": {"barrier for electrons": "an error in a change of 1.63 eV, against a bar of 0.50 and 1.60 for predicting no change"}}, "known_limit": "Against 12 measured cases on GaN and SiC, ten of this method's conduction edges were within about 0.8 eV, as often high as low. MgO's was about 3 eV too low, and that of an oxide of Al and Ti 1.5 eV too high. So a change in the barrier for electrons between insulators was no better than predicting none.", "caveats": ["By our own rule, a cell is partly crystallised if its cations' strongest Bragg peak is over half a perfect crystal's. Glassy ones have 0.15 to 0.4 of it, and some lie between.", "The hybrid's gaps of these glasses can miss those of real films by about 2 eV either way. Silica's is 9.9 eV against a measured 8.9 (Afanas'ev and Stesmans, 2000), and MgO's barriers on GaN are 2.3 eV for holes and 0.1 for electrons, against a measured 1.2 and 2.8 (Supardan and colleagues, 2019)."], "against_photoemission": "This very pair wasn't compared. In the check's Al₂O₃ on GaN, the insulator's conduction edge over the channel's valence edge is 0.13 eV above the median of 3 series of measurements (whose values span 0.8 eV), and the barrier for holes is within 0.1 eV of the median of 2 series of measurements (whose values span 0.8 eV). In the check's Al₀.₆₄Ti₀.₃₆O₁.₆₈ on GaN, the insulator's conduction edge over the channel's valence edge is 1.55 eV above one group's measured value, and the barrier for holes is 0.66 eV above one group's measured value. This design may miss by another amount.", "quench_ps": 13.8, "partly_crystallised": false, "strongest_bragg_peak_of_the_cations": 0.18, "barriers_ev": {"electrons": 3.413, "holes": 1.915}, "r2scan_gap_at_one_k_point_ev": 1.711, "largest_force_left_ev_angstrom": 0.028, "structure_from_learned_potential": {"lattice_angstrom": [[9.567, 5.524, 0.0], [-9.567, 5.524, 0.0], [0.0, 0.0, 48.332]], "sites_fractional": [["Ga", 0.9936, 0.4955, 0.5809], ["Ga", 0.161, 0.8228, 0.5792], ["Ga", 0.004, 0.9977, 0.5787], ["Ga", 0.1691, 0.33, 0.5812], ["Ga", 0.3272, 0.6608, 0.5794], ["Ga", 0.332, 0.1651, 0.5792], ["Ga", 0.4959, 0.5012, 0.5791], ["Ga", 0.6654, 0.8357, 0.5778], ["Ga", 0.4877, 0.9996, 0.5833], ["Ga", 0.6702, 0.3358, 0.582], ["Ga", 0.8339, 0.6684, 0.578], ["Ga", 0.8265, 0.1557, 0.5825], ["N", 0.161, 0.6579, 0.5659], ["N", 0.3251, 0.9947, 0.5664], ["N", 0.1671, 0.1667, 0.5661], ["N", 0.3293, 0.4966, 0.5659], ["N", 0.495, 0.8346, 0.5688], ["N", 0.5018, 0.3344, 0.5683], ["N", 0.6651, 0.6673, 0.5662], ["N", 0.836, 0.9983, 0.5665], ["N", 0.6616, 0.1627, 0.5693], ["N", 0.8325, 0.5005, 0.5665], ["N", 0.9997, 0.8308, 0.5653], ["N", 0.9958, 0.3264, 0.5699], ["Ga", 0.1656, 0.6654, 0.5263], ["Ga", 0.3324, 0.999, 0.5266], ["Ga", 0.167, 0.1671, 0.5263], ["Ga", 0.3325, 0.4993, 0.5263], ["Ga", 0.4985, 0.834, 0.5273], ["Ga", 0.5009, 0.3337, 0.5272], ["Ga", 0.6666, 0.6666, 0.5261], ["Ga", 0.8344, 0.0005, 0.5264], ["Ga", 0.6657, 0.1658, 0.528], ["Ga", 0.8335, 0.4999, 0.5265], ["Ga", 0.0005, 0.8333, 0.5259], ["Ga", 0.9997, 0.3322, 0.528], ["N", 0.0, 0.5, 0.5135], ["N", 0.1667, 0.8333, 0.5135], ["N", 0.0, 0.0, 0.5135], ["N", 0.1667, 0.3333, 0.5135], ["N", 0.3333, 0.6667, 0.5135], ["N", 0.3333, 0.1667, 0.5135], ["N", 0.5, 0.5, 0.5135], ["N", 0.6667, 0.8333, 0.5135], ["N", 0.5, 0.0, 0.5135], ["N", 0.6667, 0.3333, 0.5135], ["N", 0.8333, 0.6667, 0.5135], ["N", 0.8333, 0.1667, 0.5135], ["Ga", 0.0, 0.5, 0.473], ["Ga", 0.1667, 0.8333, 0.473], ["Ga", 0.0, 0.0, 0.473], ["Ga", 0.1667, 0.3333, 0.473], ["Ga", 0.3333, 0.6667, 0.473], ["Ga", 0.3333, 0.1667, 0.473], ["Ga", 0.5, 0.5, 0.473], ["Ga", 0.6667, 0.8333, 0.473], ["Ga", 0.5, 0.0, 0.473], ["Ga", 0.6667, 0.3333, 0.473], ["Ga", 0.8333, 0.6667, 0.473], ["Ga", 0.8333, 0.1667, 0.473], ["N", 0.1667, 0.6667, 0.4598], ["N", 0.3333, 1.0, 0.4598], ["N", 0.1667, 0.1667, 0.4598], ["N", 0.3333, 0.5, 0.4598], ["N", 0.5, 0.8333, 0.4598], ["N", 0.5, 0.3333, 0.4598], ["N", 0.6667, 0.6667, 0.4598], ["N", 0.8333, 1.0, 0.4598], ["N", 0.6667, 0.1667, 0.4598], ["N", 0.8333, 0.5, 0.4598], ["N", 0.0, 0.8333, 0.4598], ["N", 1.0, 0.3333, 0.4598], ["Ga", 0.1667, 0.6667, 0.4193], ["Ga", 0.3333, 1.0, 0.4193], ["Ga", 0.1667, 0.1667, 0.4193], ["Ga", 0.3333, 0.5, 0.4193], ["Ga", 0.5, 0.8333, 0.4193], ["Ga", 0.5, 0.3333, 0.4193], ["Ga", 0.6667, 0.6667, 0.4193], ["Ga", 0.8333, 1.0, 0.4193], ["Ga", 0.6667, 0.1667, 0.4193], ["Ga", 0.8333, 0.5, 0.4193], ["Ga", 0.0, 0.8333, 0.4193], ["Ga", 1.0, 0.3333, 0.4193], ["N", 0.0, 0.5, 0.4061], ["N", 0.1667, 0.8333, 0.4061], ["N", 0.0, 0.0, 0.4061], ["N", 0.1667, 0.3333, 0.4061], ["N", 0.3333, 0.6667, 0.4061], ["N", 0.3333, 0.1667, 0.4061], ["N", 0.5, 0.5, 0.4061], ["N", 0.6667, 0.8333, 0.4061], ["N", 0.5, 0.0, 0.4061], ["N", 0.6667, 0.3333, 0.4061], ["N", 0.8333, 0.6667, 0.4061], ["N", 0.8333, 0.1667, 0.4061], ["Ga", 0.0, 0.5, 0.3656], ["Ga", 0.1667, 0.8333, 0.3656], ["Ga", 0.0, 0.0, 0.3656], ["Ga", 0.1667, 0.3333, 0.3656], ["Ga", 0.3333, 0.6667, 0.3656], ["Ga", 0.3333, 0.1667, 0.3656], ["Ga", 0.5, 0.5, 0.3656], ["Ga", 0.6667, 0.8333, 0.3656], ["Ga", 0.5, 0.0, 0.3656], ["Ga", 0.6667, 0.3333, 0.3656], ["Ga", 0.8333, 0.6667, 0.3656], ["Ga", 0.8333, 0.1667, 0.3656], ["N", 0.1667, 0.6667, 0.3523], ["N", 0.3333, 1.0, 0.3523], ["N", 0.1667, 0.1667, 0.3523], ["N", 0.3333, 0.5, 0.3523], ["N", 0.5, 0.8333, 0.3523], ["N", 0.5, 0.3333, 0.3523], ["N", 0.6667, 0.6667, 0.3523], ["N", 0.8333, 1.0, 0.3523], ["N", 0.6667, 0.1667, 0.3523], ["N", 0.8333, 0.5, 0.3523], ["N", 0.0, 0.8333, 0.3523], ["N", 1.0, 0.3333, 0.3523], ["H", 0.3333, 1.0, 0.3312], ["H", 0.1667, 0.1667, 0.3312], ["H", 0.3333, 0.5, 0.3312], ["H", 0.5, 0.8333, 0.3312], ["H", 0.6667, 0.6667, 0.3312], ["H", 0.6667, 0.1667, 0.3312], ["H", 0.8333, 0.5, 0.3312], ["H", 0.0, 0.8333, 0.3312], ["H", 1.0, 0.3333, 0.3312], ["Ga", 0.9936, 0.5025, 0.9998], ["Ga", 0.1752, 0.8329, 0.9991], ["Ga", 0.9957, 0.9974, 0.9983], ["Ga", 0.1696, 0.3366, 0.0019], ["Ga", 0.3306, 0.6651, 0.0021], ["Ga", 0.3302, 0.1705, 0.999], ["Ga", 0.5024, 0.5036, 0.9999], ["Ga", 0.6666, 0.8332, 0.0004], ["Ga", 0.5051, 0.0023, 0.9982], ["Ga", 0.6607, 0.3285, 0.9991], ["Ga", 0.8374, 0.6644, 0.0054], ["Ga", 0.8327, 0.1661, 0.0], ["N", 0.1638, 0.6641, 0.0145], ["N", 0.3376, 0.0058, 0.0118], ["N", 0.1595, 0.1639, 0.0135], ["N", 0.3366, 0.5024, 0.0141], ["N", 0.4986, 0.8323, 0.0128], ["N", 0.4956, 0.3356, 0.0129], ["N", 0.6713, 0.6691, 0.0134], ["N", 0.8316, 0.9966, 0.0136], ["N", 0.6678, 0.167, 0.014], ["N", 0.825, 0.494, 0.0147], ["N", 0.0058, 0.8337, 0.0117], ["N", 0.0009, 0.3375, 0.0121], ["Ga", 0.1659, 0.6663, 0.0541], ["Ga", 0.3349, 0.0015, 0.0527], ["Ga", 0.1658, 0.1658, 0.0536], ["Ga", 0.3341, 0.5004, 0.0542], ["Ga", 0.5, 0.8342, 0.0535], ["Ga", 0.4995, 0.3334, 0.0532], ["Ga", 0.6663, 0.667, 0.0543], ["Ga", 0.8334, 0.9998, 0.0535], ["Ga", 0.6667, 0.1666, 0.0535], ["Ga", 0.8319, 0.4976, 0.0546], ["Ga", 0.0026, 0.8352, 0.0535], ["Ga", 0.9997, 0.3338, 0.0533], ["N", 0.0, 0.5, 0.067], ["N", 0.1667, 0.8333, 0.067], ["N", 0.0, 0.0, 0.067], ["N", 0.1667, 0.3333, 0.067], ["N", 0.3333, 0.6667, 0.067], ["N", 0.3333, 0.1667, 0.067], ["N", 0.5, 0.5, 0.067], ["N", 0.6667, 0.8333, 0.067], ["N", 0.5, 0.0, 0.067], ["N", 0.6667, 0.3333, 0.067], ["N", 0.8333, 0.6667, 0.067], ["N", 0.8333, 0.1667, 0.067], ["Ga", 0.0, 0.5, 0.1075], ["Ga", 0.1667, 0.8333, 0.1075], ["Ga", 0.0, 0.0, 0.1075], ["Ga", 0.1667, 0.3333, 0.1075], ["Ga", 0.3333, 0.6667, 0.1075], ["Ga", 0.3333, 0.1667, 0.1075], ["Ga", 0.5, 0.5, 0.1075], ["Ga", 0.6667, 0.8333, 0.1075], ["Ga", 0.5, 0.0, 0.1075], ["Ga", 0.6667, 0.3333, 0.1075], ["Ga", 0.8333, 0.6667, 0.1075], ["Ga", 0.8333, 0.1667, 0.1075], ["N", 0.1667, 0.6667, 0.1207], ["N", 0.3333, 1.0, 0.1207], ["N", 0.1667, 0.1667, 0.1207], ["N", 0.3333, 0.5, 0.1207], ["N", 0.5, 0.8333, 0.1207], ["N", 0.5, 0.3333, 0.1207], ["N", 0.6667, 0.6667, 0.1207], ["N", 0.8333, 1.0, 0.1207], ["N", 0.6667, 0.1667, 0.1207], ["N", 0.8333, 0.5, 0.1207], ["N", 0.0, 0.8333, 0.1207], ["N", 1.0, 0.3333, 0.1207], ["Ga", 0.1667, 0.6667, 0.1612], ["Ga", 0.3333, 1.0, 0.1612], ["Ga", 0.1667, 0.1667, 0.1612], ["Ga", 0.3333, 0.5, 0.1612], ["Ga", 0.5, 0.8333, 0.1612], ["Ga", 0.5, 0.3333, 0.1612], ["Ga", 0.6667, 0.6667, 0.1612], ["Ga", 0.8333, 1.0, 0.1612], ["Ga", 0.6667, 0.1667, 0.1612], ["Ga", 0.8333, 0.5, 0.1612], ["Ga", 0.0, 0.8333, 0.1612], ["Ga", 1.0, 0.3333, 0.1612], ["N", 0.0, 0.5, 0.1745], ["N", 0.1667, 0.8333, 0.1745], ["N", 0.0, 0.0, 0.1745], ["N", 0.1667, 0.3333, 0.1745], ["N", 0.3333, 0.6667, 0.1745], ["N", 0.3333, 0.1667, 0.1745], ["N", 0.5, 0.5, 0.1745], ["N", 0.6667, 0.8333, 0.1745], ["N", 0.5, 0.0, 0.1745], ["N", 0.6667, 0.3333, 0.1745], ["N", 0.8333, 0.6667, 0.1745], ["N", 0.8333, 0.1667, 0.1745], ["Ga", 0.0, 0.5, 0.2149], ["Ga", 0.1667, 0.8333, 0.2149], ["Ga", 0.0, 0.0, 0.2149], ["Ga", 0.1667, 0.3333, 0.2149], ["Ga", 0.3333, 0.6667, 0.2149], ["Ga", 0.3333, 0.1667, 0.2149], ["Ga", 0.5, 0.5, 0.2149], ["Ga", 0.6667, 0.8333, 0.2149], ["Ga", 0.5, 0.0, 0.2149], ["Ga", 0.6667, 0.3333, 0.2149], ["Ga", 0.8333, 0.6667, 0.2149], ["Ga", 0.8333, 0.1667, 0.2149], ["N", 0.1667, 0.6667, 0.2282], ["N", 0.3333, 1.0, 0.2282], ["N", 0.1667, 0.1667, 0.2282], ["N", 0.3333, 0.5, 0.2282], ["N", 0.5, 0.8333, 0.2282], ["N", 0.5, 0.3333, 0.2282], ["N", 0.6667, 0.6667, 0.2282], ["N", 0.8333, 1.0, 0.2282], ["N", 0.6667, 0.1667, 0.2282], ["N", 0.8333, 0.5, 0.2282], ["N", 0.0, 0.8333, 0.2282], ["N", 1.0, 0.3333, 0.2282], ["H", 0.3333, 1.0, 0.2493], ["H", 0.1667, 0.1667, 0.2493], ["H", 0.3333, 0.5, 0.2493], ["H", 0.5, 0.8333, 0.2493], ["H", 0.6667, 0.6667, 0.2493], ["H", 0.6667, 0.1667, 0.2493], ["H", 0.8333, 0.5, 0.2493], ["H", 0.0, 0.8333, 0.2493], ["H", 1.0, 0.3333, 0.2493], ["O", 0.1079, 0.7576, 0.6153], ["Al", 0.9141, 0.1389, 0.6746], ["B", 0.7028, 0.7756, 0.86], ["Al", 0.1684, 0.2609, 0.7734], ["O", 0.2335, 0.9898, 0.7622], ["O", 0.2957, 0.1011, 0.882], ["O", 0.2948, 0.6398, 0.9631], ["O", 0.5885, 0.7482, 0.8756], ["Al", 0.1713, 0.8698, 0.681], ["Al", 0.3143, 0.4945, 0.6351], ["O", 0.1831, 0.7239, 0.6664], ["O", 0.2326, 0.8234, 0.9638], ["O", 0.3303, 0.2213, 0.8311], ["O", 0.7597, 0.962, 0.66], ["B", 0.9527, 0.9224, 0.8659], ["Al", 0.1781, 0.1551, 0.6366], ["O", 0.2079, 0.6699, 0.8293], ["O", 0.8506, 0.6353, 0.712], ["O", 0.6444, 0.812, 0.9609], ["O", 0.1119, 0.5398, 0.87], ["O", 0.9358, 0.4321, 0.7384], ["O", 0.4096, 0.3106, 0.9029], ["O", 0.0703, 0.5116, 0.7802], ["O", 0.6948, 0.1605, 0.7742], ["B", 0.3142, 0.1615, 0.6947], ["O", 0.9928, 0.6924, 0.8018], ["Al", 0.1524, 0.3988, 0.8819], ["O", 0.6277, 0.3062, 0.963], ["O", 0.0698, 0.9991, 0.8481], ["Al", 0.687, 0.9934, 0.9413], ["O", 0.5323, 0.2321, 0.7889], ["O", 0.9729, 0.3054, 0.8928], ["Al", 0.1385, 0.997, 0.7352], ["O", 0.8233, 0.9023, 0.8603], ["B", 0.5892, 0.5352, 0.8414], ["O", 0.8007, 0.2114, 0.6751], ["Al", 0.4437, 0.3147, 0.8016], ["O", 0.8067, 0.5639, 0.766], ["O", 0.2654, 0.801, 0.7761], ["O", 0.6943, 0.5252, 0.912], ["O", 0.5232, 0.5561, 0.9629], ["B", 0.996, 0.5229, 0.9408], ["O", 0.2329, 0.565, 0.7034], ["O", 0.558, 0.6612, 0.9202], ["O", 0.8355, 0.1363, 0.9636], ["O", 0.4237, 0.9921, 0.6193], ["Al", 0.3219, 0.7254, 0.6857], ["B", 0.7275, 0.0704, 0.7665], ["O", 0.5802, 0.8856, 0.9136], ["O", 0.3321, 0.1531, 0.6178], ["O", 0.0156, 0.3967, 0.9431], ["B", 0.5765, 0.6784, 0.9498], ["O", 0.2405, 0.9822, 0.6501], ["O", 0.9038, 0.0814, 0.7105], ["O", 0.1914, 0.2924, 0.861], ["O", 0.6785, 0.7951, 0.713], ["Al", 0.6361, 0.7982, 0.6794], ["B", 0.385, 0.1717, 0.9046], ["Al", 0.048, 0.2311, 0.7241], ["O", 0.6539, 0.3512, 0.7247], ["O", 0.9662, 0.487, 0.6205], ["O", 0.275, 0.615, 0.6158], ["O", 0.837, 0.5121, 0.6574], ["B", 0.9589, 0.7655, 0.7213], ["B", 0.5501, 0.138, 0.7761], ["O", 0.7954, 0.4541, 0.8753], ["B", 0.431, 0.3847, 0.6739], ["Al", 0.1577, 0.9294, 0.873], ["Al", 0.0117, 0.8314, 0.6305], ["Al", 0.8979, 0.2236, 0.9276], ["Al", 0.813, 0.9256, 0.7293], ["O", 0.7121, 0.3739, 0.6186], ["O", 0.0933, 0.8044, 0.7173], ["O", 0.7975, 0.0969, 0.6189], ["Al", 0.1367, 0.6202, 0.6363], ["O", 0.2202, 0.3554, 0.9632], ["O", 0.2722, 0.4699, 0.9086], ["O", 0.0761, 0.3242, 0.6938], ["O", 0.4146, 0.2106, 0.7146], ["O", 0.6154, 0.0224, 0.704], ["O", 0.1971, 0.0368, 0.6994], ["Al", 0.5858, 0.1667, 0.9418], ["O", 0.5507, 0.0121, 0.9614], ["O", 0.1782, 0.7868, 0.8678], ["O", 0.904, 0.502, 0.9168], ["O", 0.4712, 0.7555, 0.6691], ["O", 0.6952, 0.6727, 0.8435], ["O", 0.4597, 0.0132, 0.7651], ["Al", 0.5313, 0.497, 0.9027], ["Al", 0.6668, 0.6799, 0.6283], ["Al", 0.3519, 0.2878, 0.8656], ["O", 0.0527, 0.9937, 0.6151], ["O", 0.2816, 0.1742, 0.9626], ["O", 0.3431, 0.3465, 0.7792], ["Al", 0.8261, 0.6437, 0.6744], ["O", 0.6971, 0.6861, 0.6636], ["O", 0.3571, 0.9003, 0.6978], ["B", 0.0258, 0.4323, 0.7576], ["O", 0.8656, 0.0356, 0.9235], ["B", 0.4891, 0.0056, 0.6939], ["O", 0.1675, 0.4867, 0.6567], ["O", 0.682, 0.8444, 0.6173], ["B", 0.3138, 0.9323, 0.7677], ["O", 0.5712, 0.4648, 0.8185], ["O", 0.3272, 0.2401, 0.6715], ["O", 0.1014, 0.1648, 0.9333], ["O", 0.4425, 0.1211, 0.9205], ["O", 0.7727, 0.9901, 0.7603], ["O", 0.9619, 0.5579, 0.9661], ["O", 0.9869, 0.8004, 0.6664], ["O", 0.1432, 0.6305, 0.9307], ["O", 0.8324, 0.7075, 0.6159], ["B", 0.7489, 0.9735, 0.6319], ["B", 0.1598, 0.4604, 0.6853], ["B", 0.9724, 0.0437, 0.9396], ["O", 0.9618, 0.9605, 0.9611], ["B", 0.8962, 0.626, 0.7847], ["O", 0.1303, 0.153, 0.7424], ["Al", 0.2048, 0.483, 0.9403], ["O", 0.2217, 0.3235, 0.6178], ["O", 0.5492, 0.4179, 0.6892], ["O", 0.071, 0.1801, 0.8024], ["Al", 0.1478, 0.6707, 0.7966], ["B", 0.3397, 0.0381, 0.6296], ["O", 0.501, 0.5587, 0.6153], ["O", 0.5009, 0.4714, 0.865], ["B", 0.5437, 0.3276, 0.7096], ["O", 0.5416, 0.1222, 0.6762], ["Al", 0.8139, 0.4837, 0.7342], ["Al", 0.9416, 0.4425, 0.8845], ["B", 0.2065, 0.2284, 0.9528], ["B", 0.5783, 0.7782, 0.9026], ["B", 0.2245, 0.7105, 0.9525], ["Al", 0.1457, 0.1672, 0.8316], ["O", 0.0451, 0.1319, 0.6577], ["O", 0.9413, 0.8682, 0.7348], ["O", 0.0693, 0.332, 0.7541], ["O", 0.9905, 0.8718, 0.8875], ["B", 0.7876, 0.4966, 0.9017], ["O", 0.7195, 0.1659, 0.9223], ["B", 0.6725, 0.1354, 0.6841], ["B", 0.1706, 0.6735, 0.8552], ["B", 0.8325, 0.4537, 0.6326], ["O", 0.4032, 0.4757, 0.6631]]}, "structure_after_r2scan": {"lattice_angstrom": [[9.567, 5.524, 0.0], [-9.567, 5.524, 0.0], [0.0, 0.0, 48.332]], "sites_fractional": [["Ga", 0.9962, 0.4979, 0.5812], ["Ga", 0.1628, 0.8249, 0.5793], ["Ga", 0.0063, 0.0001, 0.579], ["Ga", 0.1717, 0.3325, 0.5814], ["Ga", 0.3297, 0.6633, 0.5797], ["Ga", 0.3345, 0.1677, 0.5791], ["Ga", 0.4986, 0.5036, 0.5795], ["Ga", 0.6677, 0.8381, 0.5786], ["Ga", 0.4904, 0.0027, 0.5834], ["Ga", 0.6733, 0.3386, 0.5824], ["Ga", 0.8355, 0.6706, 0.5782], ["Ga", 0.8287, 0.158, 0.5826], ["N", 0.1631, 0.66, 0.5662], ["N", 0.3271, 0.9968, 0.5665], ["N", 0.1692, 0.1689, 0.5663], ["N", 0.3319, 0.4991, 0.5661], ["N", 0.4974, 0.8371, 0.569], ["N", 0.5047, 0.337, 0.5684], ["N", 0.6671, 0.6701, 0.5663], ["N", 0.8379, 0.0002, 0.5667], ["N", 0.664, 0.1655, 0.5694], ["N", 0.8353, 0.5031, 0.5667], ["N", 0.0017, 0.8331, 0.5655], ["N", 0.998, 0.3288, 0.57], ["Ga", 0.1657, 0.6655, 0.5265], ["Ga", 0.3325, 0.9992, 0.5267], ["Ga", 0.1671, 0.1674, 0.5265], ["Ga", 0.3327, 0.4996, 0.5265], ["Ga", 0.499, 0.8344, 0.5275], ["Ga", 0.5014, 0.3342, 0.5274], ["Ga", 0.6668, 0.6671, 0.5263], ["Ga", 0.8346, 0.0007, 0.5266], ["Ga", 0.6659, 0.1663, 0.5281], ["Ga", 0.8338, 0.5002, 0.5267], ["Ga", 0.0006, 0.8336, 0.526], ["Ga", 0.9999, 0.3325, 0.5281], ["N", 0.0, 0.5, 0.5135], ["N", 0.1667, 0.8333, 0.5135], ["N", 0.0, 0.0, 0.5135], ["N", 0.1667, 0.3333, 0.5135], ["N", 0.3333, 0.6667, 0.5135], ["N", 0.3333, 0.1667, 0.5135], ["N", 0.5, 0.5, 0.5135], ["N", 0.6667, 0.8333, 0.5135], ["N", 0.5, 0.0, 0.5135], ["N", 0.6667, 0.3333, 0.5135], ["N", 0.8333, 0.6667, 0.5135], ["N", 0.8333, 0.1667, 0.5135], ["Ga", 0.0, 0.5, 0.473], ["Ga", 0.1667, 0.8333, 0.473], ["Ga", 0.0, 0.0, 0.473], ["Ga", 0.1667, 0.3333, 0.473], ["Ga", 0.3333, 0.6667, 0.473], ["Ga", 0.3333, 0.1667, 0.473], ["Ga", 0.5, 0.5, 0.473], ["Ga", 0.6667, 0.8333, 0.473], ["Ga", 0.5, 0.0, 0.473], ["Ga", 0.6667, 0.3333, 0.473], ["Ga", 0.8333, 0.6667, 0.473], ["Ga", 0.8333, 0.1667, 0.473], ["N", 0.1667, 0.6667, 0.4598], ["N", 0.3333, 1.0, 0.4598], ["N", 0.1667, 0.1667, 0.4598], ["N", 0.3333, 0.5, 0.4598], ["N", 0.5, 0.8333, 0.4598], ["N", 0.5, 0.3333, 0.4598], ["N", 0.6667, 0.6667, 0.4598], ["N", 0.8333, 1.0, 0.4598], ["N", 0.6667, 0.1667, 0.4598], ["N", 0.8333, 0.5, 0.4598], ["N", 0.0, 0.8333, 0.4598], ["N", 1.0, 0.3333, 0.4598], ["Ga", 0.1667, 0.6667, 0.4193], ["Ga", 0.3333, 1.0, 0.4193], ["Ga", 0.1667, 0.1667, 0.4193], ["Ga", 0.3333, 0.5, 0.4193], ["Ga", 0.5, 0.8333, 0.4193], ["Ga", 0.5, 0.3333, 0.4193], ["Ga", 0.6667, 0.6667, 0.4193], ["Ga", 0.8333, 1.0, 0.4193], ["Ga", 0.6667, 0.1667, 0.4193], ["Ga", 0.8333, 0.5, 0.4193], ["Ga", 0.0, 0.8333, 0.4193], ["Ga", 1.0, 0.3333, 0.4193], ["N", 0.0, 0.5, 0.4061], ["N", 0.1667, 0.8333, 0.4061], ["N", 0.0, 0.0, 0.4061], ["N", 0.1667, 0.3333, 0.4061], ["N", 0.3333, 0.6667, 0.4061], ["N", 0.3333, 0.1667, 0.4061], ["N", 0.5, 0.5, 0.4061], ["N", 0.6667, 0.8333, 0.4061], ["N", 0.5, 0.0, 0.4061], ["N", 0.6667, 0.3333, 0.4061], ["N", 0.8333, 0.6667, 0.4061], ["N", 0.8333, 0.1667, 0.4061], ["Ga", 0.0, 0.5, 0.3656], ["Ga", 0.1667, 0.8333, 0.3656], ["Ga", 0.0, 0.0, 0.3656], ["Ga", 0.1667, 0.3333, 0.3656], ["Ga", 0.3333, 0.6667, 0.3656], ["Ga", 0.3333, 0.1667, 0.3656], ["Ga", 0.5, 0.5, 0.3656], ["Ga", 0.6667, 0.8333, 0.3656], ["Ga", 0.5, 0.0, 0.3656], ["Ga", 0.6667, 0.3333, 0.3656], ["Ga", 0.8333, 0.6667, 0.3656], ["Ga", 0.8333, 0.1667, 0.3656], ["N", 0.1667, 0.6667, 0.3523], ["N", 0.3333, 1.0, 0.3523], ["N", 0.1667, 0.1667, 0.3523], ["N", 0.3333, 0.5, 0.3523], ["N", 0.5, 0.8333, 0.3523], ["N", 0.5, 0.3333, 0.3523], ["N", 0.6667, 0.6667, 0.3523], ["N", 0.8333, 1.0, 0.3523], ["N", 0.6667, 0.1667, 0.3523], ["N", 0.8333, 0.5, 0.3523], ["N", 0.0, 0.8333, 0.3523], ["N", 1.0, 0.3333, 0.3523], ["H", 0.3333, 1.0, 0.3312], ["H", 0.1667, 0.1667, 0.3312], ["H", 0.3333, 0.5, 0.3312], ["H", 0.5, 0.8333, 0.3312], ["H", 0.6667, 0.6667, 0.3312], ["H", 0.6667, 0.1667, 0.3312], ["H", 0.8333, 0.5, 0.3312], ["H", 0.0, 0.8333, 0.3312], ["H", 1.0, 0.3333, 0.3312], ["Ga", 0.9945, 0.5026, 0.0001], ["Ga", 0.1762, 0.8329, 0.999], ["Ga", 0.9958, 0.9956, 0.9986], ["Ga", 0.1709, 0.3371, 0.002], ["Ga", 0.3321, 0.6655, 0.0022], ["Ga", 0.3299, 0.1698, 0.9985], ["Ga", 0.5034, 0.5036, 0.9996], ["Ga", 0.6674, 0.8326, 0.0005], ["Ga", 0.507, 0.0021, 0.9984], ["Ga", 0.662, 0.3285, 0.9992], ["Ga", 0.8384, 0.6642, 0.0048], ["Ga", 0.8342, 0.1656, 0.0], ["N", 0.1654, 0.6646, 0.0145], ["N", 0.3388, 0.0061, 0.0115], ["N", 0.1603, 0.1639, 0.0133], ["N", 0.3382, 0.5028, 0.0142], ["N", 0.5001, 0.8323, 0.0131], ["N", 0.496, 0.335, 0.0126], ["N", 0.6723, 0.6686, 0.0134], ["N", 0.8323, 0.9958, 0.0138], ["N", 0.6696, 0.167, 0.0141], ["N", 0.8262, 0.4943, 0.0147], ["N", 0.007, 0.833, 0.012], ["N", 0.0022, 0.3377, 0.0123], ["Ga", 0.1661, 0.6664, 0.0541], ["Ga", 0.3351, 0.0017, 0.0526], ["Ga", 0.1658, 0.1658, 0.0535], ["Ga", 0.3343, 0.5005, 0.0542], ["Ga", 0.5002, 0.8342, 0.0536], ["Ga", 0.4993, 0.3333, 0.053], ["Ga", 0.6665, 0.667, 0.0542], ["Ga", 0.8334, 0.9997, 0.0536], ["Ga", 0.667, 0.1666, 0.0535], ["Ga", 0.8319, 0.4977, 0.0546], ["Ga", 0.0025, 0.8349, 0.0536], ["Ga", 0.9998, 0.3339, 0.0533], ["N", 0.0, 0.5, 0.067], ["N", 0.1667, 0.8333, 0.067], ["N", 0.0, 0.0, 0.067], ["N", 0.1667, 0.3333, 0.067], ["N", 0.3333, 0.6667, 0.067], ["N", 0.3333, 0.1667, 0.067], ["N", 0.5, 0.5, 0.067], ["N", 0.6667, 0.8333, 0.067], ["N", 0.5, 0.0, 0.067], ["N", 0.6667, 0.3333, 0.067], ["N", 0.8333, 0.6667, 0.067], ["N", 0.8333, 0.1667, 0.067], ["Ga", 0.0, 0.5, 0.1075], ["Ga", 0.1667, 0.8333, 0.1075], ["Ga", 0.0, 0.0, 0.1075], ["Ga", 0.1667, 0.3333, 0.1075], ["Ga", 0.3333, 0.6667, 0.1075], ["Ga", 0.3333, 0.1667, 0.1075], ["Ga", 0.5, 0.5, 0.1075], ["Ga", 0.6667, 0.8333, 0.1075], ["Ga", 0.5, 0.0, 0.1075], ["Ga", 0.6667, 0.3333, 0.1075], ["Ga", 0.8333, 0.6667, 0.1075], ["Ga", 0.8333, 0.1667, 0.1075], ["N", 0.1667, 0.6667, 0.1207], ["N", 0.3333, 1.0, 0.1207], ["N", 0.1667, 0.1667, 0.1207], ["N", 0.3333, 0.5, 0.1207], ["N", 0.5, 0.8333, 0.1207], ["N", 0.5, 0.3333, 0.1207], ["N", 0.6667, 0.6667, 0.1207], ["N", 0.8333, 1.0, 0.1207], ["N", 0.6667, 0.1667, 0.1207], ["N", 0.8333, 0.5, 0.1207], ["N", 0.0, 0.8333, 0.1207], ["N", 1.0, 0.3333, 0.1207], ["Ga", 0.1667, 0.6667, 0.1612], ["Ga", 0.3333, 1.0, 0.1612], ["Ga", 0.1667, 0.1667, 0.1612], ["Ga", 0.3333, 0.5, 0.1612], ["Ga", 0.5, 0.8333, 0.1612], ["Ga", 0.5, 0.3333, 0.1612], ["Ga", 0.6667, 0.6667, 0.1612], ["Ga", 0.8333, 1.0, 0.1612], ["Ga", 0.6667, 0.1667, 0.1612], ["Ga", 0.8333, 0.5, 0.1612], ["Ga", 0.0, 0.8333, 0.1612], ["Ga", 1.0, 0.3333, 0.1612], ["N", 0.0, 0.5, 0.1745], ["N", 0.1667, 0.8333, 0.1745], ["N", 0.0, 0.0, 0.1745], ["N", 0.1667, 0.3333, 0.1745], ["N", 0.3333, 0.6667, 0.1745], ["N", 0.3333, 0.1667, 0.1745], ["N", 0.5, 0.5, 0.1745], ["N", 0.6667, 0.8333, 0.1745], ["N", 0.5, 0.0, 0.1745], ["N", 0.6667, 0.3333, 0.1745], ["N", 0.8333, 0.6667, 0.1745], ["N", 0.8333, 0.1667, 0.1745], ["Ga", 0.0, 0.5, 0.2149], ["Ga", 0.1667, 0.8333, 0.2149], ["Ga", 0.0, 0.0, 0.2149], ["Ga", 0.1667, 0.3333, 0.2149], ["Ga", 0.3333, 0.6667, 0.2149], ["Ga", 0.3333, 0.1667, 0.2149], ["Ga", 0.5, 0.5, 0.2149], ["Ga", 0.6667, 0.8333, 0.2149], ["Ga", 0.5, 0.0, 0.2149], ["Ga", 0.6667, 0.3333, 0.2149], ["Ga", 0.8333, 0.6667, 0.2149], ["Ga", 0.8333, 0.1667, 0.2149], ["N", 0.1667, 0.6667, 0.2282], ["N", 0.3333, 1.0, 0.2282], ["N", 0.1667, 0.1667, 0.2282], ["N", 0.3333, 0.5, 0.2282], ["N", 0.5, 0.8333, 0.2282], ["N", 0.5, 0.3333, 0.2282], ["N", 0.6667, 0.6667, 0.2282], ["N", 0.8333, 1.0, 0.2282], ["N", 0.6667, 0.1667, 0.2282], ["N", 0.8333, 0.5, 0.2282], ["N", 0.0, 0.8333, 0.2282], ["N", 1.0, 0.3333, 0.2282], ["H", 0.3333, 1.0, 0.2493], ["H", 0.1667, 0.1667, 0.2493], ["H", 0.3333, 0.5, 0.2493], ["H", 0.5, 0.8333, 0.2493], ["H", 0.6667, 0.6667, 0.2493], ["H", 0.6667, 0.1667, 0.2493], ["H", 0.8333, 0.5, 0.2493], ["H", 0.0, 0.8333, 0.2493], ["H", 1.0, 0.3333, 0.2493], ["O", 0.1144, 0.7648, 0.6158], ["Al", 0.9237, 0.147, 0.6755], ["B", 0.7084, 0.7722, 0.8616], ["Al", 0.1739, 0.2594, 0.7752], ["O", 0.2533, 0.0083, 0.7625], ["O", 0.2985, 0.0963, 0.8841], ["O", 0.2992, 0.6421, 0.9634], ["O", 0.5917, 0.7533, 0.8754], ["Al", 0.1827, 0.8809, 0.6812], ["Al", 0.3176, 0.4977, 0.6356], ["O", 0.1951, 0.7352, 0.6664], ["O", 0.2302, 0.8218, 0.9635], ["O", 0.3352, 0.2153, 0.8331], ["O", 0.7701, 0.9702, 0.6606], ["B", 0.9587, 0.9163, 0.8679], ["Al", 0.1841, 0.1599, 0.637], ["O", 0.2178, 0.672, 0.8318], ["O", 0.8655, 0.644, 0.7131], ["O", 0.6455, 0.8094, 0.9611], ["O", 0.1109, 0.5311, 0.8709], ["O", 0.9469, 0.4415, 0.7414], ["O", 0.4094, 0.3049, 0.9052], ["O", 0.0729, 0.5009, 0.7845], ["O", 0.6894, 0.147, 0.7773], ["B", 0.3265, 0.1737, 0.6953], ["O", 0.9729, 0.6574, 0.8091], ["Al", 0.1546, 0.3931, 0.8825], ["O", 0.6347, 0.3061, 0.9631], ["O", 0.076, 0.9911, 0.8498], ["Al", 0.6879, 0.9884, 0.9411], ["O", 0.5362, 0.2291, 0.7913], ["O", 0.9758, 0.2977, 0.8937], ["Al", 0.1528, 0.0059, 0.7356], ["O", 0.8303, 0.8975, 0.8621], ["B", 0.5943, 0.5292, 0.844], ["O", 0.8138, 0.2223, 0.676], ["Al", 0.4478, 0.3122, 0.8038], ["O", 0.8126, 0.5692, 0.768], ["O", 0.2259, 0.7933, 0.7783], ["O", 0.6951, 0.5175, 0.9133], ["O", 0.527, 0.5536, 0.9624], ["B", 0.9971, 0.5184, 0.9411], ["O", 0.2465, 0.5801, 0.7038], ["O", 0.5638, 0.6614, 0.9201], ["O", 0.8414, 0.1318, 0.964], ["O", 0.4299, 0.0001, 0.6194], ["Al", 0.335, 0.7395, 0.6859], ["B", 0.731, 0.0653, 0.7688], ["O", 0.5735, 0.8803, 0.9143], ["O", 0.3368, 0.1595, 0.6176], ["O", 0.0185, 0.3941, 0.9438], ["B", 0.5801, 0.6771, 0.9496], ["O", 0.2492, 0.9939, 0.6505], ["O", 0.9154, 0.0909, 0.7115], ["O", 0.1929, 0.2845, 0.8623], ["O", 0.6924, 0.8045, 0.7136], ["Al", 0.6481, 0.8068, 0.6802], ["B", 0.3875, 0.1672, 0.9065], ["Al", 0.0611, 0.2397, 0.7251], ["O", 0.6681, 0.3634, 0.7246], ["O", 0.9728, 0.4942, 0.6209], ["O", 0.2795, 0.6189, 0.6161], ["O", 0.8444, 0.5201, 0.6577], ["B", 0.9734, 0.7751, 0.722], ["B", 0.5461, 0.124, 0.7817], ["O", 0.7908, 0.4403, 0.8764], ["B", 0.4404, 0.3967, 0.6747], ["Al", 0.1624, 0.9237, 0.8753], ["Al", 0.0143, 0.8345, 0.6308], ["Al", 0.9056, 0.2176, 0.9286], ["Al", 0.8268, 0.9338, 0.7301], ["O", 0.7186, 0.3799, 0.6189], ["O", 0.108, 0.8161, 0.7176], ["O", 0.8018, 0.1014, 0.6191], ["Al", 0.1439, 0.6271, 0.637], ["O", 0.2248, 0.3586, 0.9636], ["O", 0.275, 0.4663, 0.9092], ["O", 0.0916, 0.3367, 0.6955], ["O", 0.4275, 0.2226, 0.7152], ["O", 0.6267, 0.0405, 0.7059], ["O", 0.2099, 0.0484, 0.6999], ["Al", 0.5939, 0.1661, 0.9422], ["O", 0.557, 0.0119, 0.962], ["O", 0.1811, 0.7798, 0.871], ["O", 0.9066, 0.4967, 0.917], ["O", 0.4855, 0.77, 0.6699], ["O", 0.7027, 0.6651, 0.8469], ["O", 0.4502, 0.99, 0.7762], ["Al", 0.5318, 0.4905, 0.9048], ["Al", 0.6715, 0.684, 0.6291], ["Al", 0.3541, 0.2819, 0.8675], ["O", 0.0559, 0.9974, 0.6156], ["O", 0.2767, 0.1713, 0.9621], ["O", 0.3473, 0.3472, 0.7822], ["Al", 0.835, 0.6505, 0.6755], ["O", 0.7068, 0.6937, 0.6642], ["O", 0.3697, 0.9142, 0.6976], ["B", 0.0316, 0.4318, 0.7606], ["O", 0.8604, 0.0213, 0.924], ["B", 0.5019, 0.0207, 0.6942], ["O", 0.175, 0.4951, 0.6576], ["O", 0.6877, 0.8491, 0.6181], ["B", 0.3051, 0.9289, 0.7723], ["O", 0.5776, 0.4606, 0.8209], ["O", 0.3393, 0.2518, 0.672], ["O", 0.0905, 0.1663, 0.935], ["O", 0.4476, 0.1174, 0.922], ["O", 0.7831, 0.9925, 0.7615], ["O", 0.9631, 0.5557, 0.9662], ["O", 0.9951, 0.8073, 0.6669], ["O", 0.1464, 0.6267, 0.9309], ["O", 0.8362, 0.7112, 0.6161], ["B", 0.7554, 0.9794, 0.6325], ["B", 0.1718, 0.4725, 0.6865], ["B", 0.9675, 0.0345, 0.9406], ["O", 0.9647, 0.9531, 0.9616], ["B", 0.886, 0.6102, 0.7896], ["O", 0.1424, 0.1603, 0.7431], ["Al", 0.2081, 0.4853, 0.9404], ["O", 0.2262, 0.3282, 0.618], ["O", 0.5591, 0.4317, 0.6902], ["O", 0.0753, 0.171, 0.8036], ["Al", 0.1389, 0.6595, 0.8005], ["B", 0.3467, 0.0466, 0.6298], ["O", 0.5067, 0.5629, 0.6157], ["O", 0.5027, 0.4655, 0.8672], ["B", 0.556, 0.3406, 0.7102], ["O", 0.5558, 0.1354, 0.676], ["Al", 0.8253, 0.4927, 0.736], ["Al", 0.9389, 0.4308, 0.8849], ["B", 0.2034, 0.2293, 0.9531], ["B", 0.5779, 0.7774, 0.9025], ["B", 0.2269, 0.7106, 0.9525], ["Al", 0.1503, 0.1591, 0.8329], ["O", 0.055, 0.1423, 0.6585], ["O", 0.9552, 0.8773, 0.7354], ["O", 0.0754, 0.3326, 0.7559], ["O", 0.9961, 0.8678, 0.89], ["B", 0.7868, 0.4876, 0.9025], ["O", 0.7267, 0.1632, 0.923], ["B", 0.685, 0.1493, 0.685], ["B", 0.1747, 0.6693, 0.8575], ["B", 0.8389, 0.4605, 0.633], ["O", 0.4114, 0.4869, 0.6637]]}, "definitions": "The barrier for holes is the channel's valence edge less the insulator's, and that for electrons is the insulator's conduction edge less the channel's. By our own rule, the glass's valence edge passes over one filled level for every 20 anions, which in oxides usually puts it 0.2 to 0.7 eV under the highest, and with nitrogen can put it further. Its conduction edge passes over up to as many empty levels that are spread over fewer than ten atoms.", "run_times": ["r²SCAN and HSE06 on the channel's crystal (4 atoms): 11 s on 16 vCPUs (Intel Xeon).", "melt, quench and vibrations of the glass with PET-MAD, 6 runs (130 atoms): 977 to 2,703 s each on 4 vCPUs (AMD EPYC, Intel Xeon).", "r²SCAN relaxation of the glass in the DFT code, 6 runs (130 atoms): 220 to 573 s each on 16 vCPUs (AMD EPYC, Intel Xeon).", "levels of the glass in the DFT code, once with HSE06 and twice with dielectric-dependent PBE0, 6 runs (130 atoms): 246 to 554 s each on 16 vCPUs (AMD EPYC, Intel Xeon).", "melt and quench of the insulator on the channel with PET-MAD, 10 runs (312 atoms): 1,243 to 1,884 s each on 16 vCPUs (AMD EPYC).", "r²SCAN relaxation of the stack in the DFT code, 10 runs (402 atoms): 347 to 809 s each on 16 vCPUs (AMD EPYC, Intel Xeon)."]}